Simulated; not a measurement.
{"formula": "LiHgAs", "space_group": "Fddd", "property": "effective masses", "method": {"name": "r²SCAN without spin–orbit coupling or phonons, as the bare bands' conductivity masses, averaged over each edge's carriers at 300 K", "program": "The DFT code and BoltzTraP2 26.3.1", "known_error": "In our tests against HSE06 with spin–orbit coupling, r²SCAN's mean masses were 8% off for the electrons of 12 semiconductors and 13% off for the holes of nine, which were mostly too light."}, "notes": ["A carrier's mass is the harmonic mean over directions.", "The distance to the next band is the least at one k-point, among the states within 0.1 eV of the edge.", "Spin–orbit coupling on its heavy atoms can change the masses markedly.", "Coordinates of k are in the reciprocal axes of the conventional cell."], "caution": "The crystal's structure or ground state is in some doubt; see the notes after the results.", "values": {"electron_mass_mₑ": 0.31, "electron_masses_by_direction_mₑ": {"along b": 0.18, "along c": 0.39, "along a": 0.62}, "electron_density_of_states_mass_mₑ": 0.35, "effective_density_of_conduction_states_at_300_K_per_cm3": 5.1e+18, "conduction_bottom_at": "Γ", "distance_to_the_next_conduction_band_eV": 0.95, "hole_mass_mₑ": 0.67, "hole_masses_by_direction_mₑ": {"along c": 0.45, "along b": 0.78, "along a": 1.0}, "hole_density_of_states_mass_mₑ": 1.0, "effective_density_of_valence_states_at_300_K_per_cm3": 2.7e+19, "valence_top_at": "near k = (0, 0.91, 0)", "distance_to_the_next_valence_band_eV": 0.0}, "structure": {"origin_choice": 2, "cell": {"a": 9.237, "b": 9.971, "c": 12.373}, "sites": [["Li", "16g", 0.125, 0.125, 0.4863], ["Hg", "16c", 0, 0, 0], ["As", "16f", 0.125, 0.4101, 0.125]], "relaxed_in": "r²SCAN", "starting_structure": "a calculated one, made by putting other elements into a structure from the Materials Project or the Crystallography Open Database and relaxing it with the learned potential PET-OMat"}, "ground_state": {"method": "r²SCAN", "program": "dft", "energy_above_hull_meV_per_atom": 0, "magnetic_order": "none"}, "notes_on_the_results": {"notes": ["The remaining notes are on the crystal's structure and ground state.", "In r²SCAN, a gap as narrow as this crystal's is often half the real one, or less."]}, "run_times": {"this_property": ["r²SCAN single point with band energies, 2 runs (12 atoms, 96 k-points): 9 s (bands at 1 k-point) and 16 s (bands at 46 k-points) on 4 vCPUs (Intel Xeon).", "r²SCAN single point with band energies, 5 runs (12 atoms, 96 k-points): from 10 s (bands at 236 k-points) to 32 s (bands at 320 k-points) on 16 vCPUs, summing to 93 s.", "BoltzTraP2, band interpolation and Boltzmann transport (12 atoms, 3 bands, 658 irreducible k-points): 22 s on 4 vCPUs (Intel Xeon).", "Together these used 28 vCPU-minutes."]}}